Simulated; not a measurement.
{"formula": "LaAgOSe", "space_group": "P4/nmm", "property": "phonon spectrum", "method": {"name": "harmonic phonons by finite displacements in r²SCAN", "program": "The DFT code for the forces and phonopy 4.13 for the interpolation, with our own scripts for the force constants and sums", "known_error": "In our tests of r²SCAN on insulators without moments, the highest optical frequency at Γ, without any longitudinal shift, was typically 1.3% from the measured one (91 crystals) and the entropy at 298 K 1.2% (62), with nine in ten within about 6 and 4%, but one soft polar mode was 30% too low."}, "notes": ["The force constants are from frozen waves at 8 distinct wavevectors, on a superlattice that is at least 11 Å across.", "The LO–TO splitting is from Born charges and ε∞ found by perturbation theory with r²SCAN.", "The optical frequencies at Γ are without the shift of the longitudinal modes.", "The sums over the modes are given whether or not the crystal survives to each temperature, and leave out anharmonicity and thermal expansion.", "An instability between the calculated wavevectors could be missed, as could a weak one to a uniform strain.", "The Debye temperature is that of a Debye spectrum with the same mean frequency, and can lie far from the usual one, which rests on the sound waves.", "The dispersion's lines are in the reciprocal axes of the conventional cell, and run from Γ up to the wave that doubles the primitive cell. A point with * is interpolated, which is least sure for the lowest branches, and can make a real mode imaginary. At ζ = 0 the longitudinal modes have their shift for that direction.", "The remaining notes are on the crystal's structure and ground state.", "r²SCAN puts Cu's and Ag's filled d levels too high, so such a compound's gap is typically 0.6 to 1.1 eV too narrow, and can close."], "values": {"has_imaginary_modes": false, "highest_frequency_cm-1": 524, "optical_frequencies_at_gamma_cm-1": [41, 41, 64, 82, 85, 85, 90, 90, 118, 118, 132, 132, 139, 157, 191, 288, 288, 301, 414, 414, 436], "highest_longitudinal_frequency_at_gamma_cm-1": 524, "frequencies_at_zone_boundary_cm-1": {"Z": [30, 30, 34, 34, 57, 59, 64, 81, 81, 91, 91, 120, 120, 130, 130, 162, 169, 192, 288, 288, 301, 414, 414, 524], "M": [31, 31, 50, 50, 90, 90, 113, 113, 122, 122, 140, 140, 146, 146, 158, 158, 202, 202, 268, 268, 285, 285, 511, 511], "A": [31, 31, 51, 51, 90, 90, 113, 113, 120, 120, 142, 142, 146, 146, 159, 159, 201, 201, 268, 268, 286, 286, 510, 510], "X": [54, 54, 68, 68, 77, 77, 92, 92, 101, 101, 105, 105, 140, 140, 154, 154, 183, 183, 323, 323, 355, 355, 448, 448], "R": [55, 55, 68, 68, 77, 77, 87, 87, 100, 100, 106, 106, 140, 140, 156, 156, 183, 183, 321, 321, 355, 355, 450, 450]}, "dispersion_cm-1": {"(ζ, 0, 0)": {"ζ = 0": [0, 0, 0, 41, 42, 64, 82, 85, 85, 90, 118, 118, 122, 132, 132, 139, 157, 191, 288, 301, 395, 414, 414, 436], "ζ = 1/8*": [23, 24, 37, 49, 52, 64, 74, 85, 91, 91, 116, 126, 127, 130, 135, 142, 159, 185, 292, 301, 399, 405, 410, 443], "ζ = 1/4*": [42, 46, 51, 61, 66, 67, 83, 86, 92, 95, 113, 125, 131, 138, 143, 156, 161, 177, 302, 307, 370, 399, 422, 451], "ζ = 3/8*": [54, 55, 56, 67, 74, 77, 86, 86, 99, 100, 108, 115, 135, 142, 150, 157, 174, 181, 309, 329, 343, 380, 437, 453], "ζ = 1/2": [54, 54, 68, 68, 77, 77, 92, 92, 101, 101, 105, 105, 140, 140, 154, 154, 183, 183, 323, 323, 355, 355, 448, 448]}, "(ζ, ζ, 0)": {"ζ = 0": [0, 0, 0, 41, 42, 64, 82, 85, 85, 90, 118, 118, 122, 132, 132, 139, 157, 191, 288, 301, 395, 414, 414, 436], "ζ = 1/8*": [27, 31, 49, 51, 61, 67, 69, 87, 92, 101, 124, 126, 127, 133, 136, 143, 160, 181, 282, 301, 390, 399, 420, 451], "ζ = 1/4": [32, 53, 54, 68, 73, 75, 83, 92, 104, 120, 129, 133, 135, 135, 151, 158, 163, 184, 274, 297, 347, 355, 464, 478], "ζ = 3/8*": [31, 49, 51, 52, 86, 90, 95, 104, 118, 125, 135, 140, 142, 143, 156, 157, 190, 197, 269, 290, 298, 306, 498, 502], "ζ = 1/2": [31, 31, 50, 50, 90, 90, 113, 113, 122, 122, 140, 140, 146, 146, 158, 158, 202, 202, 268, 268, 285, 285, 511, 511]}, "(0, 0, ζ)": {"ζ = 0": [0, 0, 0, 41, 41, 64, 85, 85, 86, 90, 90, 118, 118, 132, 132, 157, 173, 191, 288, 288, 301, 414, 414, 524], "ζ = 1/8*": [9, 9, 16, 41, 41, 64, 84, 84, 84, 90, 90, 118, 118, 132, 132, 158, 172, 192, 288, 288, 301, 414, 414, 524], "ζ = 1/4*": [18, 18, 31, 39, 39, 64, 78, 83, 83, 91, 91, 118, 118, 131, 131, 159, 171, 192, 288, 288, 301, 414, 414, 524], "ζ = 3/8*": [26, 26, 36, 36, 45, 64, 69, 82, 82, 91, 91, 119, 119, 131, 131, 161, 170, 192, 288, 288, 301, 414, 414, 524], "ζ = 1/2": [30, 30, 34, 34, 57, 59, 64, 81, 81, 91, 91, 120, 120, 130, 130, 162, 169, 192, 288, 288, 301, 414, 414, 524]}}, "density_of_states": {"bin_width_cm-1": 40, "percent_of_modes": [3, 19, 21, 23, 8, 0, 1, 8, 4, 3, 2, 4, 3, 0]}, "mean_frequency_cm-1": 173, "mean_frequency_by_element_cm-1": {"Ag": 76, "La": 130, "O": 361, "Se": 125}, "debye_temperature_of_the_mean_frequency_K": 332, "widest_gap_cm-1": 66, "branch_groups": [{"branches": 18, "range_cm-1": [0, 202], "kinetic_energy_percent": {"Ag": 33, "Se": 33, "La": 32}}, {"branches": 6, "range_cm-1": [268, 524], "kinetic_energy_percent": {"O": 97}}], "zero_point_energy_meV_per_atom": 32.1, "vibrational_free_energy_meV_per_atom": {"50 K": 31, "100 K": 26, "200 K": 3, "298 K": -30, "600 K": -173, "1000 K": -423}, "vibrational_entropy_J_per_K_mol_atoms": {"50 K": 5.7, "100 K": 14.7, "200 K": 27.8, "298 K": 36.7, "600 K": 53.3, "1000 K": 65.9}, "isochoric_heat_capacity_J_per_K_mol_atoms": {"50 K": 9.5, "100 K": 16.2, "200 K": 21.3, "298 K": 23.0, "600 K": 24.4, "1000 K": 24.7}, "isochoric_specific_heat_at_298_K_J_per_g_K": 0.27, "mean_on_site_force_constant_N_per_m": {"Ag": 44, "La": 169, "O": 130, "Se": 79}, "rms_displacement_along_one_axis_at_298_K_Å": {"Ag": 0.142, "La": 0.079, "O": 0.087, "Se": 0.099}, "rms_displacement_along_one_axis_at_0_K_Å": {"Ag": 0.05, "La": 0.034, "O": 0.057, "Se": 0.044}, "rms_displacement_by_axis_at_298_K_Å": {"Ag": {"c": 0.144, "perpendicular to c": 0.141}, "La": {"c": 0.085, "perpendicular to c": 0.075}, "O": {"c": 0.098, "perpendicular to c": 0.081}, "Se": {"c": 0.096, "perpendicular to c": 0.1}}}, "structure": {"origin_choice": 2, "cell": {"a": 4.129, "c": 9.422}, "sites": [["Ag", "2a", 0.75, 0.25, 0], ["La", "2c", 0.25, 0.25, 0.3718], ["O", "2b", 0.75, 0.25, 0.5], ["Se", "2c", 0.25, 0.25, 0.8036]], "relaxed_in": "r²SCAN", "starting_structure": "a calculated one, made by putting other elements into a structure from the Materials Project or the Crystallography Open Database and relaxing it with the learned potential PET-OMat"}, "ground_state": {"method": "r²SCAN", "program": "dft", "energy_above_hull_meV_per_atom": 0, "magnetic_order": "none"}, "notes_on_the_results": {"notes": ["The zone's boundary is listed only where a wave doubles the cell. The softest mode there has 91% of its kinetic energy on Ag, and moves the atoms mostly perpendicular to c. Ag moves furthest."]}, "run_times": {"this_property": ["r²SCAN single point, 9 runs (8 atoms, 128 k-points): 13 to 29 s each on 4 vCPUs (AMD EPYC), summing to 3.8 min.", "r²SCAN single point, 23 runs: from 17 s (16 atoms, 64 k-points) to 54 s (32 atoms, 32 k-points) on 16 vCPUs (AMD EPYC), summing to 11 min.", "r²SCAN DFPT permittivity and Born charges with their ground state (8 atoms, 100 k-points, further k-points of its own for the field's response): 63 s on 4 vCPUs (AMD EPYC).", "phonopy, phonon spectrum and thermal properties from given force constants (8 atoms): 2 s on 4 vCPUs (AMD EPYC).", "phonopy, phonon density of states from given force constants (8 atoms): 2 s on 4 vCPUs (AMD EPYC).", "phonopy, phonon dispersion from given force constants (8 atoms): 2 s on 4 vCPUs (AMD EPYC).", "Together these used 3.3 vCPU-hours."]}}